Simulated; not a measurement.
{"fragment": "Si3H8", "formula": "Si3H8", "covered_by": "Br*, 12 in the cell, or 7.9 a nm²", "face": "TaSi₂(10-12)", "about": "Part of a network of reactions for the thermal atomic layer deposition of TaSi2 on itself. The slab was cut from the crystal at rev-vdW-DF2's lattice (a = 4.800, c = 6.586 Å), and is 7.6 Å thick, with its lowest 52% of atoms held and Si outermost. In rev-vdW-DF2 it had the lowest surface energy of 24 endings of 6 low-index faces that aren't polar, each in its smallest cell, at chemical potentials midway between those of the film's equilibria with its two neighbouring solids. In rev-vdW-DF2's tests of this slab with Cl, CO and an adatom, a finer k-mesh than the energies' moved an energy of adsorption by up to 0.009 eV (0.6%), a wider cell (where the site was the same) by 0.01 eV (0.7%), and more held layers by 0.06 eV (3.8%), where the percentages are of those energies' mean size.", "method": "Plane-wave PAW DFT in our DFT code. rev-vdW-DF2 made the structures and vibrations, from starts that learned potentials proposed, and r²SCAN+rVV10, optB88-vdW and RPBE are single points on those structures. optB88-vdW is close kin to rev-vdW-DF2, so their agreement shows little. RPBE has no dispersion, so it binds large fragments too weakly, to the slab and to each other. A star marks what is adsorbed. Energies are electronic, with no zero-point energy unless they say so. PET-MAD ran with D3 dispersion. The slab is Ta27Si60, with its lowest 45 atoms held, in a cell of 1.53 nm² by 27.5 Å, with a dipole correction. Its k-mesh is 2×2 shifted for structures and 3×3 shifted for energies, which are extrapolated from a Gaussian smearing of 0.2 eV. Each energy had a search for lower electronic states. rev-vdW-DF2's also tested for a magnet, and the other methods have spin only where it found one. In a bond or a structure the slab's atoms are marked (s) and the layer's (l), and z is from the slab's highest atom under the layer alone. Atoms count as bonded within 1.22 times the sum of their covalent radii plus 0.1 Å, and hollows of different stacking aren't told apart. Wavenumbers are with the slab held still, so by the reduced mass the stretch of a bond to one of its atoms is too low, by up to about half where that atom is much the lighter. The layer is held still too, so the stretch of a heavy atom's bond to one of its light atoms can be several times too low. The layer's copies are spectators, and whatever the equation names is added to them. Every structure has that same count, which stay whole on the slab but are arranged anew, and its energy is taken against the layer alone, as its own search arranged it, which needn't be the lowest way. What is added can squeeze the spectators into the rest of a small cell, which can cost more than on a wide face at this coverage. Only a metal atom that is added, bare or in a complex, may bond to spectators, and not if one of its ligands is their like. Any other bond to one counts as another species, and so as another step. Whether such a layer would form, or last at a process's temperature, isn't tested here.", "the_layer_alone_in_rev-vdW-DF2": {"copies_by_their_bonds": {"Br to 1 Si and 1 Ta": 6, "Br to 1 Si": 5, "Br to 1 Ta": 1}, "it_rebuilds_the_face": "It moves atoms of the slab by up to about 1.4 Å."}, "known_errors": ["Against 9 binding energies of H, O and small molecules on Ru, Rh and Ir, derived from measurements, the mean absolute error was 0.33 eV (29% of the mean size) in rev-vdW-DF2, 0.49 (43%) in r²SCAN+rVV10, 0.33 (29%) in optB88-vdW and 0.29 (25%) in RPBE. In rev-vdW-DF2, all of them were too strong. RPBE's error is mostly that of NH₃ and two alkanes, which it binds too weakly or not at all. In rev-vdW-DF2, 7 differences between them of over 0.2 eV (0.61 on average) were 25% off, and 100% had the right sign. So rev-vdW-DF2 missed our pass mark (0.2 eV and 25%, with differences under 50% off and 85% right in sign). Trends between faces are barely tested. No measured case had a halogen, a precursor or a large ligand, or was on Mo or a compound.", "That check is of clean faces. Among spectators only two values were checked, water's binding among O on Ru and CO's barrier to burning among O on Rh (with 0.44 of a layer, against the measured 0.5), and the mean absolute error was 0.18 eV (20% of the mean size) in rev-vdW-DF2, 0.33 (37%) in r²SCAN+rVV10, 0.18 (21%) in optB88-vdW and 0.27 (30%) in RPBE. These are too few for a pass.", "A lower arrangement may exist. A fragment that is no step's reactant has seldom had such a start.", "Of 161 random states and tops on covered faces, a search twice as long from another seed found one lower by over 0.1 eV for 29 (18%), by 1.12 eV at most, and only a higher one for 25. It found one for 1 of the 2 that had none.", "In 14 random cases with no spin in the narrower cells, VASP's r²SCAN+rVV10 gave the saddles' heights over their two ends within 0.008 eV of this program's on average (1.0% of their mean size), and 0.04 eV at worst."], "search": "The learned potential PET-MAD relaxed 112 starts, and then 96 changes to the lowest. The starts brought the free molecule down onto the layer or into a hole in it, or took its poses from the clean face, so a lower form may lie behind a barrier. One more had DFT's state on the clean face, held while the spectators settled. Some were set aside, as one of the slab's atoms left its site (15 starts); a spectator rose out of contact with the slab (10 starts); two spectators came within bonding distance (7 starts); it bonded to a spectator (6 starts); it broke up (3 starts). Another learned potential relaxed the lowest again. DFT relaxed 6 of the proposed structures.", "reaction": "Si3H8(g) → Si3H8*", "its_energy_eV": {"covered": {"rev-vdW-DF2": -0.41, "r²SCAN+rVV10": -0.4, "optB88-vdW": -0.56, "RPBE": 0.24, "range": "0.80 eV, 199% of their mean size (0.16 eV without RPBE)", "signs": "differ, but only by RPBE's"}, "clean": {"rev-vdW-DF2": -1.15, "r²SCAN+rVV10": -1.23, "optB88-vdW": -1.01, "RPBE": -0.08}}, "rise_from_the_clean_face_eV": {"rev-vdW-DF2": 0.74, "r²SCAN+rVV10": 0.82, "optB88-vdW": 0.46, "RPBE": 0.32, "range": "0.50 eV, 85% of their mean size (0.36 eV without RPBE)", "signs": "agree"}, "in_rev-vdW-DF2": {"bonded": "it lies clear of the slab", "bonded_on_the_clean_face": "Si to 1 Si and 2 Ta; H to 1 Ta (×2)", "bonds_to_the_slab_Å": "none, and the nearest contact is 4.14 Å", "own_bonds_Å": {"Si1–H2": 1.5, "Si1–H3": 1.49, "Si1–H4": 1.49, "Si1–Si5": 2.35, "Si5–H6": 1.5, "Si5–H7": 1.5, "Si5–Si8": 2.35, "Si8–H9": 1.5, "Si8–H10": 1.5, "Si8–H11": 1.49}, "bader_charge_e": 0.01, "bader_charges_e": {"Si1": 1.95, "Si5": 1.28, "Si8": 1.92}, "work_function_eV": {"the_layer_alone": 5.26, "with_it": 5.23}, "wavenumbers_cm-1": "28 37 38 53 64 88 108 125 131 318 371 410 426 447 547 573 681 692 846 860 896 912 916 918 923 2127 2133 2140 2143 2144 2152 2155 2159", "to_the_nearest_spectators_Å": ["H6–Br(l) 3.22", "H9–Br(l) 3.38", "H6–Br(l) 3.48"], "structure_Å": "Si1 0.00 0.00 5.10; H2 1.10 -0.40 4.16; H3 -1.18 -0.89 4.86; H4 0.48 -0.19 6.50; Si5 -0.57 2.26 4.77; H6 -1.35 2.41 3.51; H7 -1.44 2.71 5.91; Si8 1.34 3.62 4.69; H9 2.28 3.14 3.63; H10 0.99 5.04 4.40; H11 2.06 3.57 6.00; Br(l) -3.04 0.77 1.32; Br(l) 4.03 5.03 1.44; Br(l) -3.93 4.31 2.16"}, "notes": ["Si3H8* is bound differently on the clean face (Si to 1 Si and 2 Ta; H to 1 Ta (×2)), so the two faces' values are of unlike states."], "doubts": ["Some of these results are doubtful; see the notes after them."], "notes_on_the_results": {"doubts": ["Si3H8*, with the layer, moves an atom of the slab by about 1.37 Å, so it doesn't simply lie on the face as that was cut.", "In rev-vdW-DF2 3 of 6 starts of Si3H8* didn't stay as they were. The lowest of those moved an atom of the surface by 2.1 Å, 0.84 eV above the given state.", "On PET-MAD 35 of 112 starts of Si3H8* broke up, so it may split where it reaches the slab, as most of those starts put it in a ready hole in the layer. Its state is only the lowest that stayed whole.", "In rev-vdW-DF2 3 of 4 starts of Si3H8* on the clean face didn't stay as they were. The lowest of those became SiH3SiH2* + SiH2* + H*, 0.81 eV below the given state, which may be short-lived.", "On PET-MAD 12 of 48 starts of Si3H8* on the clean face broke up, so it may split as it lands. Its state is only the lowest that stayed whole."]}, "run_times": ["a search for a fragment's layers with the learned potential PET-MAD (109 atoms): 3,110 s on 16 vCPUs (AMD EPYC).", "anneals by molecular dynamics, and relaxations with a learned potential, and not DFT (99 atoms): 97 s on one shared H100.", "relaxations with a learned potential, and not DFT, 2 runs (99 to 110 atoms): 2 to 3 s each on one shared H100.", "rev-vdW-DF2 relaxation of a slab in our DFT code, 10 runs (99 to 110 atoms): 123 to 1,462 s each on 16 vCPUs (AMD EPYC, Intel Xeon).", "rev-vdW-DF2 single point on a slab in our DFT code, with a search for lower electronic states, 4 runs (99 to 110 atoms): 35 to 500 s each on 16 vCPUs (AMD EPYC, Intel Xeon).", "a search for a fragment's poses with the learned potential PET-MAD (98 atoms): 548 s on 16 vCPUs (AMD EPYC).", "a search for a fragment's poses among spectators with the learned potential PET-MAD (110 atoms): 2,400 s on 16 vCPUs (Intel Xeon).", "a search for spectators' places around a held fragment with the learned potential PET-MAD (110 atoms): 331 s on 16 vCPUs (AMD EPYC).", "r²SCAN+rVV10 single point on a slab in our DFT code, with a search for lower electronic states, 2 runs (99 to 110 atoms): 335 to 790 s each on 16 vCPUs (Intel Xeon).", "optB88-vdW single point on a slab in our DFT code, with a search for lower electronic states, 2 runs (99 to 110 atoms): 131 to 145 s each on 16 vCPUs (Intel Xeon).", "RPBE single point on a slab in our DFT code, with a search for lower electronic states, 2 runs (99 to 110 atoms): 66 to 153 s each on 16 vCPUs (AMD EPYC, Intel Xeon).", "rev-vdW-DF2 force constants of an adsorbate by finite differences in our DFT code, 2 runs (110 atoms): 743 to 1,635 s each on 16 vCPUs (AMD EPYC, Intel Xeon).", "rev-vdW-DF2 relaxation with a molecule's height held in our DFT code, with the learned potential PET-MAD choosing the steps, 2 runs (110 atoms): 166 to 465 s each on 16 vCPUs (AMD EPYC, Intel Xeon)."]}